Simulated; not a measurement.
{"formula": "La2AuAlSe5", "space_group": "Cmc2_1", "property": "electric field gradients and quadrupole couplings", "method": {"name": "r²SCAN+rVV10", "program": "dft", "known_error": "These runs use's own PAW data, which differ from the ground state's."}, "notes": ["The gradients are for atoms at rest. Vzz is the tensor's principal value of largest size. A coupling is the size of eQVzz/h, for the isotope's tabulated quadrupole moment Q (Stone, IAEA, INDC(NDS)-0833, 2021). A site's number counts its element's sites in the structure's order.", "Spin–orbit coupling is left out, which can move the gradients at and beside Au. In our tests it moved some heavy elements' by next to nothing, and Bi's in Bi₂Se₃ by over half.", "The remaining notes are on the crystal's structure and ground state.", "The gap in r²SCAN+rVV10 is typically 20 to 30% too narrow, by our tests."], "caution": "Some of these results are doubtful; see the notes after them.", "structure": {"cell": {"a": 4.195, "b": 18.317, "c": 11.651}, "sites": [["La", "4a", 0, 0.1166, 0], ["La", "4a", 0, 0.1137, 0.3838], ["Au", "4a", 0, 0.2492, 0.5919], ["Al", "4a", 0, 0.4095, 0.2142], ["Se", "4a", 0, 0.0371, 0.6354], ["Se", "4a", 0, 0.307, 0.3454], ["Se", "4a", 0, 0.3215, 0.0412], ["Se", "4a", 0, 0.3683, 0.6924], ["Se", "4a", 0, 0.4897, 0.3945]], "relaxed_in": "r²SCAN+rVV10", "starting_structure": "a calculated one from the Alexandria database"}, "values": {"sites": {"La1": {"Vzz_1e21_V_per_m2": 7.68, "asymmetry": 0.72, "isotope": "139La", "quadrupole_coupling_size_MHz": 38.2, "highest_NQR_line_MHz": 7.75}, "La2": {"Vzz_1e21_V_per_m2": 7.35, "asymmetry": 0.88, "isotope": "139La", "quadrupole_coupling_size_MHz": 36.6, "highest_NQR_line_MHz": 7.19}, "Au": {"Vzz_1e21_V_per_m2": 36.2, "asymmetry": 0.31, "Vzz_axis": "at 88° to its shortest bond (to Se)", "isotope": "197Au", "quadrupole_coupling_size_MHz": 479, "highest_NQR_line_MHz": 243}, "Al": {"Vzz_1e21_V_per_m2": -0.76, "asymmetry": 0.23, "isotope": "27Al", "quadrupole_coupling_size_MHz": 2.71, "highest_NQR_line_MHz": 0.804}, "Se1": {"Vzz_1e21_V_per_m2": -15.2, "asymmetry": 0.6}, "Se2": {"Vzz_1e21_V_per_m2": 15.2, "asymmetry": 0.05}, "Se3": {"Vzz_1e21_V_per_m2": -12.0, "asymmetry": 0.61}, "Se4": {"Vzz_1e21_V_per_m2": 16.6, "asymmetry": 0.15}, "Se5": {"Vzz_1e21_V_per_m2": 3.51, "asymmetry": 0.92}}}, "ground_state": {"method": "r²SCAN+rVV10", "program": "dft", "energy_above_hull_meV_per_atom": 80, "magnetic_order": "none"}, "notes_on_the_results": {"notes": ["By Löwdin's projections in the DFT code, Au's d orbitals hold 9.71 electrons, and dxy + dx²−y² − (dxz + dyz)/2 − dz² is −0.07, with z along the axis of Vzz. These counts move charge from anions to cations, so they compare only between sites with like neighbours, and to about 0.03 electron. A positive imbalance makes Vzz more positive, but uneven p orbitals, which aren't counted, often outweigh it.", "The gradient at Au is less sure than the known error says. Those of linear gold(I) were 11 to 38% too small, and those of square-planar gold(III) up to 1.9 mm/s off, most of all where the measured one is near zero.", "Where the asymmetry is near 1, Vzz's sign and axis say little."]}, "run_times": {"this_property": ["r²SCAN+rVV10 single point with electric field gradients (18 atoms, 80 k-points): 75 s on 4 vCPUs (Intel Xeon).", "r²SCAN+rVV10 single point (18 atoms, 80 k-points): 28 s on 16 vCPUs (AMD EPYC).", "Together these used 12 vCPU-minutes."]}}